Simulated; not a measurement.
{"formula": "Ba2As", "space_group": "Cmc2_1", "property": "band gap", "method": {"name": "HSE06, without phonons or spin–orbit coupling", "program": "dft", "known_error": "We have no test on such magnets, and in our tests on 44 magnetic insulators of 3d metals HSE06 missed the measured gap by 0.7 eV on average."}, "notes": ["Whether the gap is direct is judged in the zone of the magnetic cell, which is twice as large as the crystal's primitive cell and folds its bands.", "The remaining notes are on the crystal's structure and ground state.", "r²SCAN+rVV10 can choose the wrong magnetic order, or give one to a crystal that really has none."], "structure": {"cell": {"a": 4.577, "b": 14.354, "c": 7.5}, "sites": [["Ba", "4a", 0, 0.0046, 0], ["Ba", "4a", 0, 0.2738, 0.1776], ["As", "4a", 0, 0.3849, 0.7615]], "relaxed_in": "r²SCAN+rVV10", "starting_structure": "a calculated one from the Alexandria database"}, "values": {"band_gap_eV": 0.42, "gap_type": "indirect", "least_direct_gap_eV": 0.58}, "ground_state": {"method": "r²SCAN+rVV10", "program": "dft", "energy_above_hull_meV_per_atom": 50, "band_gap_eV": 0.31, "magnetic_order": "antiferromagnetic"}, "run_times": {"this_property": ["HSE06 single point with band energies (12 atoms, 20 k-points, bands at 11 k-points, spin-polarised): 1.8 min on 16 vCPUs (Intel Xeon)."]}}